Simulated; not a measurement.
{"formula": "Na3NpSb3Se8", "space_group": "R-3m", "property": "magnetic ground state among collinear orders", "method": {"name": "r²SCAN+rVV10", "program": "dft", "known_error": "On compounds of Ce, Yb and the actinides in our tests, it told rightly whether a magnet has a net moment or is an antiferromagnet in 29 of 41, and gave moments to 30 of 43 that have no magnetic order."}, "notes": ["The moments are spins alone, and a site's is that within a sphere whose radius is about 0.4 of its atom's shortest bond.", "A label such as Se2 counts that element's sites, in the structure's order.", "A partly filled 5f shell has several states in r²SCAN, and a calculation can end in one that is up to 0.1 eV per atom above the lowest, with another gap and another ranking of the magnetic orders.", "The moments on neptunium are the spins alone, without the orbital moment, which opposes the spin and is usually as large or larger. The real moments on neptunium, and their order, may be quite different, or they may vanish.", "The fillings of the 5f orbitals in these states weren't compared, so some of the difference between them may not be a coupling of the spins.", "r²SCAN puts the filled 5f levels of neptunium too high and the empty ones too low, so the real gap may be much wider than r²SCAN's.", "The ground state leaves out spin–orbit coupling, which may narrow its gap."], "caution": "Some of these results are doubtful; see the notes after them.", "values": {"magnetic_order": "antiferromagnetic", "kind_of_order_is_decided_in_this_method": true, "net_moment_μB_per_formula_unit": 0.0, "site_moments_μB": {"Np": [3.06, -3.06], "Se2": [0.04, -0.04]}, "list_of_orders": [{"order": "the ground state's order (spins opposed in 2/3 of the Np–Np pairs at 8.22 Å and 1/3 at 8.41 Å)", "energy_meV_per_magnetic_atom": -177}, {"order": "spins opposed in 2/3 of the Np–Np pairs at 8.22 Å and 2/3 at 8.41 Å", "energy_meV_per_magnetic_atom": -1.6}, {"order": "parallel spins", "energy_meV_per_magnetic_atom": 0}, {"order": "spins opposed in none of the Np–Np pairs at 8.22 Å and all at 8.41 Å", "energy_meV_per_magnetic_atom": 0.5}]}, "structure": {"cell": {"a": 8.235, "c": 20.756}, "sites": [["Na", "9d", 0.5, 0, 0.5], ["Np", "3a", 0, 0, 0], ["Sb", "9e", 0.5, 0, 0], ["Se", "6c", 0, 0, 0.2542], ["Se", "18h", 0.1643, 0.8357, 0.0765]], "relaxed_in": "r²SCAN+rVV10", "starting_structure": "a calculated one from the Alexandria database"}, "ground_state": {"method": "r²SCAN+rVV10", "program": "dft", "energy_above_hull_meV_per_atom": 36}, "notes_on_the_results": {"notes": ["By their coarse meshes of k-points, the list's energies can be several meV off.", "Spins are opposed in 2/3 of the Np–Np pairs at 8.23 Å and in 1/3 at 8.39 Å. The spins form alternating (101) layers, 6.7 Å apart. With its spins parallel, the net moment is 3.00 μB per formula unit, which counts the spin outside the spheres too.", "This is the lowest state found from four collinear starts. The list's distances and energies, per Np, are from rougher runs with fewer k-points, on the structure relaxed from parallel spins. With the two compared states relaxed and with the full k-points, this state lies 180 meV per Np below parallel spins.", "Its bands and formation energy have no values with spin–orbit coupling, since the further runs for that didn't find the crystal's gap again, even without the coupling.", "The sizes of their spin moments in μB with the coupling, and in brackets without it, are: Np 2.90 (3.06)."]}}